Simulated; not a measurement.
{"material": "amorphous SiO₂/largely crystalline HfO₂ with an oxide layer of 75% Pm and 25% Pb", "family": "dipole layers between amorphous silica and largely crystalline hafnia", "design": {"dopant": "Pm", "codopant": "Pb", "share": 25}, "added_cations_1e14_per_cm2": {"Pb": 1.81, "Pm": 5.44}, "method": "Learned potentials made this structure. NEP89 quenched the two films, and PET-MAD relaxed them, and then, with every mass set to 25 u, melted the middle of the stack at 5000 K, held it at 3200 K for 4.5 ps, cooled it to 1400 K in 9 ps and then to 100 K, and relaxed it. r²SCAN in our DFT code at 500 eV (PAW, Γ point, dipole correction) then relaxed it for up to 12 steps, towards 0.12 eV/Å. Atoms tagged 0 stayed where the potentials put them, and those tagged 2 moved as one body. The undoped stacks' and crystalline oxides' values were calculated beforehand in our DFT code, with the same PAW files. A threshold shift is the vacuum step of a blank, which is the same stack with a layer of HfO₂, less this stack's. The learned potential is poor for open 4f shells, so it melted La in place of Pm, and only the DFT relaxation tells the two apart. There Pm is trivalent, with its 4f electrons held in the core, so their levels are left out of the gap.", "check_against_measurements": "This method missed its check: for six elements, differences between mean shifts were 0.32 V off, where 0.25 was allowed and predicting no change gives 0.44. That supports a large change's direction, and not its size. The other quantities are unchecked. No measured shift was compared for Pb. No measured shift was compared for Pm.", "limits": "There is no silicon channel, gate metal or fixed charge, and the layer was put at the interface by hand. The potentials have no explicit long-range electrostatics. PET-MAD's energies favour large dipoles more than r²SCAN's do, so it probably exaggerates differences between layers. The slab's free faces can set its gap. The melt's height is fixed by an assumed volume for each oxide, which the added thickness mostly repeats.", "note": "This is one small glass. Its step scatters from glass to glass by 0.6 to 1.2 V, depending on the layer, so only the mean of many is a prediction. A state's shares are as our DFT code divides it among the atoms, and another division would give other shares.", "caution": "Some of these results are doubtful; see the notes after them.", "zero_of_the_shifts": "The blank only adds HfO₂ to HfO₂, which should shift nothing, yet its vacuum step lies 0.26 ± 0.05 V from that of the stack with no layer, for an unknown cause. So the zero of these shifts is unsure by about that much, and those from the blank were mostly more negative than the measured ones.", "threshold_shift_of_all_cells_V": {"mean": -0.621, "standard_error": 0.069, "cells": 128, "mean_from_the_stack_with_no_layer": -0.356}, "r2SCAN": {"vacuum_step_hafnia_less_silica_eV": -0.387, "slab_gap_eV": 3.812, "highest_filled_state_shares": {"O": 0.73, "Si": 0.01, "Hf": 0.01, "Pm": 0.02, "Pb": 0.24}, "lowest_empty_state_shares": {"O": 0.6, "Si": 0.39, "Hf": 0.0, "Pm": 0.0, "Pb": 0.0}, "threshold_shift_V": -0.879, "largest_force_left_eV_per_angstrom": 0.26, "dopants": {"Pb": {"effective_coordination_number": 3.51, "oxygen_bond_angstrom": 2.318, "share_of_its_oxygens_on_Si": 0.29, "share_of_its_oxygens_on_Hf": 0.43}, "Pm": {"effective_coordination_number": 5.62, "oxygen_bond_angstrom": 2.373, "share_of_its_oxygens_on_Si": 0.25, "share_of_its_oxygens_on_Hf": 0.67}}, "Si_O_Si_bridges": 45, "oxygens_on_one_Si": 6, "O_O_bonds": 0}, "structure_from_the_learned_potentials": {"cell_angstrom": [10.5, 10.5, 29.0], "elements": "O O Si O O O O O O Si Si O Si Si Si O O O Si O O O Si O O O Si Si O O Si O O O Si O Si O O Si O O O O O Si O Si O Si Si O O Si Si Si O O O O O Si O O O O Si Si O O O O Hf O O Hf Hf O O Hf O O O Hf O O O O O O O O O Hf O O O Hf Hf O O Hf O Hf O O Hf O Hf O Hf O O O Hf O Hf Hf O O O O O Hf Hf O Hf Hf Hf Hf O O O O O O Hf O O O O Hf O O O Pm O Pm Pm Pb Pm O O Pm O O O O Pb Pm O O O", "tags": "0111101110000010111110111110000101101110001000100110001101101110110101012112212111112221121122221122211112222121211112222211211211111122112222221111111111111111111", "positions_angstrom": [[4.499, 5.243, 7.878], [1.828, 2.401, 9.626], [5.587, 4.29, 11.824], [9.211, 8.055, 16.335], [2.944, 8.544, 11.804], [5.368, 9.921, 7.708], [7.088, 7.801, 13.151], [9.4, 0.354, 9.681], [9.853, 6.132, 10.748], [0.792, 3.009, 8.529], [7.914, 2.068, 6.254], [8.447, 5.785, 8.388], [2.76, 0.124, 5.514], [0.438, 2.083, 5.744], [8.756, 6.702, 9.682], [2.792, 8.955, 5.101], [1.46, 5.481, 12.208], [9.317, 8.169, 9.188], [10.354, 5.882, 12.289], [7.382, 6.966, 10.514], [0.487, 9.172, 10.989], [0.823, 3.657, 5.359], [4.058, 8.452, 10.614], [6.053, 1.008, 9.733], [8.378, 9.154, 11.412], [7.975, 2.213, 10.991], [1.646, 1.909, 11.169], [3.788, 9.513, 7.902], [1.086, 4.467, 7.81], [6.609, 2.054, 5.249], [2.963, 7.455, 5.932], [4.137, 7.025, 9.88], [4.731, 3.863, 5.624], [5.499, 2.684, 11.704], [4.341, 5.489, 9.472], [4.02, 1.155, 5.096], [2.692, 4.582, 11.701], [10.24, 7.022, 13.414], [5.564, 8.714, 11.177], [8.201, 5.135, 6.931], [9.337, 1.757, 5.501], [6.716, 5.608, 6.362], [0.047, 1.815, 11.509], [8.079, 3.522, 6.959], [2.84, 0.066, 7.133], [6.01, 0.874, 8.124], [5.611, 4.895, 10.316], [5.057, 2.26, 5.782], [9.622, 5.495, 6.161], [9.389, 1.845, 10.35], [6.519, 1.493, 11.234], [3.342, 8.028, 7.409], [1.396, 0.926, 5.054], [5.08, 5.308, 6.349], [1.674, 9.583, 12.055], [8.112, 4.444, 13.777], [7.493, 1.018, 7.445], [2.322, 0.513, 11.535], [4.131, 4.77, 12.502], [1.676, 6.366, 5.948], [3.019, 4.766, 10.124], [7.045, 8.142, 11.597], [9.846, 2.993, 9.293], [4.261, 6.503, 5.551], [3.582, 9.532, 9.505], [9.481, 4.607, 12.852], [0.707, 5.04, 6.298], [9.556, 9.353, 10.275], [0.707, 1.94, 7.326], [2.32, 3.047, 12.107], [5.08, 1.998, 7.395], [6.609, 0.423, 12.401], [9.057, 4.753, 22.407], [5.676, 10.224, 20.291], [7.071, 7.789, 18.103], [3.806, 2.166, 23.512], [7.306, 2.167, 23.514], [6.768, 4.711, 12.835], [5.555, 6.116, 23.887], [3.364, 6.508, 16.569], [9.217, 2.167, 19.826], [5.334, 7.573, 19.882], [9.274, 7.453, 19.406], [8.87, 8.951, 18.124], [0.302, 8.89, 22.131], [9.058, 3.311, 23.936], [3.805, 8.889, 22.128], [5.617, 5.022, 20.246], [5.507, 2.223, 19.892], [3.81, 6.167, 21.929], [1.74, 7.637, 16.11], [5.027, 1.427, 14.78], [7.3, 8.888, 22.129], [9.05, 10.002, 22.414], [7.304, 6.169, 21.929], [9.051, 0.867, 23.887], [4.36, 8.255, 17.063], [0.466, 6.256, 19.781], [5.553, 10.006, 22.417], [7.31, 3.639, 22.121], [2.055, 3.309, 23.93], [0.25, 0.68, 19.841], [3.631, 2.968, 18.392], [5.55, 3.751, 18.44], [9.029, 5.02, 20.274], [0.306, 6.17, 21.927], [5.558, 4.755, 22.406], [5.554, 0.87, 23.893], [0.302, 7.412, 23.517], [8.924, 10.136, 20.217], [3.804, 7.413, 23.517], [3.957, 0.066, 18.267], [9.05, 8.557, 23.941], [10.134, 2.973, 17.042], [8.995, 3.741, 18.583], [2.076, 10.361, 20.332], [7.256, 6.396, 19.723], [0.304, 2.166, 23.511], [2.054, 6.114, 23.883], [3.808, 3.638, 22.119], [2.054, 0.867, 23.884], [0.302, 0.918, 21.928], [7.378, 5.065, 18.248], [7.291, 1.12, 19.799], [7.3, 7.413, 23.518], [4.604, 6.039, 15.19], [1.684, 3.234, 17.558], [2.054, 10.001, 22.412], [5.494, 9.114, 18.579], [3.72, 6.294, 19.858], [2.108, 7.301, 19.133], [7.335, 2.523, 18.211], [2.086, 5.026, 20.332], [0.159, 10.016, 18.135], [3.812, 0.918, 21.93], [2.054, 8.556, 23.94], [3.6, 1.344, 19.742], [2.189, 4.761, 16.235], [7.301, 0.919, 21.931], [0.306, 3.639, 22.117], [5.551, 8.56, 23.946], [2.058, 4.753, 22.406], [9.054, 6.116, 23.885], [5.556, 3.313, 23.932], [0.184, 5.097, 18.192], [9.143, 9.224, 14.003], [9.282, 0.509, 15.345], [6.612, 7.212, 15.573], [4.025, 3.383, 14.971], [10.452, 2.195, 14.764], [7.078, 1.424, 15.929], [2.108, 1.817, 16.259], [8.209, 5.554, 14.961], [10.484, 6.16, 15.767], [4.265, 5.518, 18.101], [7.229, 10.335, 18.142], [1.535, 2.108, 19.269], [8.144, 2.967, 14.396], [5.113, 9.979, 13.77], [2.174, 9.836, 16.888], [1.058, 9.732, 13.516], [5.616, 3.469, 16.456], [6.833, 9.545, 15.226]]}, "structure_after_r2SCAN": {"cell_angstrom": [10.5, 10.5, 29.0], "elements": "O O Si O O O O O O Si Si O Si Si Si O O O Si O O O Si O O O Si Si O O Si O O O Si O Si O O Si O O O O O Si O Si O Si Si O O Si Si Si O O O O O Si O O O O Si Si O O O O Hf O O Hf Hf O O Hf O O O Hf O O O O O O O O O Hf O O O Hf Hf O O Hf O Hf O O Hf O Hf O Hf O O O Hf O Hf Hf O O O O O Hf Hf O Hf Hf Hf Hf O O O O O O Hf O O O O Hf O O O Pm O Pm Pm Pb Pm O O Pm O O O O Pb Pm O O O", "tags": "0111101110000010111110111110000101101110001000100110001101101110110101012112212111112221121122221122211112222121211112222211211211111122112222221111111111111111111", "positions_angstrom": [[4.499, 5.243, 7.878], [1.833, 2.413, 9.614], [5.606, 4.351, 11.783], [9.181, 8.274, 15.65], [2.85, 8.581, 11.774], [5.368, 9.921, 7.708], [7.246, 7.917, 13.009], [9.407, 0.465, 9.516], [9.995, 6.218, 10.468], [0.792, 3.009, 8.529], [7.914, 2.068, 6.254], [8.447, 5.785, 8.388], [2.76, 0.124, 5.514], [0.438, 2.083, 5.744], [8.795, 6.804, 9.557], [2.792, 8.955, 5.101], [1.504, 5.591, 12.09], [9.288, 8.271, 9.001], [10.402, 6.006, 12.019], [7.441, 7.028, 10.424], [0.493, 9.273, 10.76], [0.823, 3.657, 5.359], [3.999, 8.458, 10.616], [6.038, 1.019, 9.738], [8.334, 9.295, 11.185], [7.968, 2.26, 10.918], [1.628, 1.946, 11.156], [3.788, 9.513, 7.902], [1.086, 4.467, 7.81], [6.609, 2.054, 5.249], [2.963, 7.455, 5.932], [4.055, 7.024, 9.892], [4.731, 3.863, 5.624], [5.534, 2.738, 11.718], [4.323, 5.505, 9.456], [4.02, 1.155, 5.096], [2.7, 4.623, 11.65], [10.194, 7.251, 12.99], [5.537, 8.707, 11.124], [8.201, 5.135, 6.931], [9.337, 1.757, 5.501], [6.716, 5.608, 6.362], [0.026, 1.836, 11.443], [8.079, 3.522, 6.959], [2.84, 0.066, 7.133], [6.01, 0.874, 8.124], [5.606, 4.933, 10.271], [5.057, 2.26, 5.782], [9.622, 5.495, 6.161], [9.378, 1.907, 10.278], [6.536, 1.528, 11.234], [3.342, 8.028, 7.409], [1.396, 0.926, 5.054], [5.08, 5.308, 6.349], [1.579, 9.647, 11.944], [8.196, 4.532, 13.525], [7.493, 1.018, 7.445], [2.327, 0.565, 11.519], [4.13, 4.776, 12.469], [1.676, 6.366, 5.948], [3.027, 4.721, 10.073], [7.066, 8.216, 11.464], [9.847, 3.077, 9.265], [4.261, 6.503, 5.551], [3.562, 9.54, 9.496], [9.557, 4.724, 12.592], [0.707, 5.04, 6.298], [9.547, 9.457, 10.08], [0.707, 1.94, 7.326], [2.275, 3.105, 12.108], [5.08, 1.998, 7.395], [6.675, 0.492, 12.435], [8.993, 5.36, 21.618], [5.612, 10.828, 19.542], [7.054, 8.382, 17.438], [3.741, 2.773, 22.724], [7.241, 2.774, 22.726], [6.836, 4.888, 12.653], [5.49, 6.722, 23.099], [3.402, 6.947, 15.723], [9.141, 2.808, 19.063], [5.313, 8.161, 19.198], [9.29, 8.095, 18.553], [8.799, 9.637, 17.134], [0.237, 9.497, 21.342], [8.994, 3.918, 23.148], [3.741, 9.496, 21.339], [5.573, 5.606, 19.462], [5.436, 2.837, 19.128], [3.745, 6.774, 21.14], [1.75, 8.04, 15.46], [4.756, 1.324, 14.685], [7.235, 9.495, 21.341], [8.986, 10.609, 21.625], [7.239, 6.776, 21.14], [8.986, 1.474, 23.098], [4.126, 8.669, 16.661], [0.366, 6.92, 19.021], [5.489, 10.612, 21.628], [7.246, 4.246, 21.332], [1.99, 3.916, 23.142], [0.174, 1.296, 19.083], [3.59, 3.476, 17.522], [5.474, 4.312, 17.652], [8.924, 5.633, 19.466], [0.241, 6.777, 21.139], [5.494, 5.362, 21.617], [5.49, 1.477, 23.104], [0.238, 8.019, 22.728], [8.857, 10.794, 19.467], [3.74, 8.02, 22.728], [3.956, 0.634, 17.558], [8.985, 9.164, 23.153], [10.114, 3.432, 16.428], [8.882, 4.332, 17.79], [2.013, 10.932, 19.522], [7.208, 6.995, 18.982], [0.239, 2.773, 22.722], [1.989, 6.72, 23.095], [3.743, 4.244, 21.33], [1.989, 1.474, 23.095], [0.237, 1.525, 21.139], [7.256, 5.708, 17.412], [7.233, 1.728, 19.056], [7.236, 8.02, 22.729], [4.781, 6.935, 14.441], [1.587, 3.853, 17.03], [1.989, 10.608, 21.623], [5.461, 9.676, 17.855], [3.655, 6.952, 19.061], [1.994, 8.008, 18.461], [7.263, 3.107, 17.428], [2.062, 5.65, 19.516], [0.129, 10.526, 17.487], [3.747, 1.525, 21.141], [1.989, 9.163, 23.151], [3.553, 1.917, 18.995], [2.202, 5.18, 15.511], [7.237, 1.526, 21.142], [0.241, 4.246, 21.328], [5.486, 9.167, 23.157], [1.993, 5.36, 21.617], [8.99, 6.722, 23.097], [5.492, 3.92, 23.143], [0.168, 5.62, 17.46], [8.96, 9.451, 13.678], [9.02, 0.524, 15.378], [6.827, 7.227, 15.31], [3.712, 3.21, 14.671], [10.393, 2.117, 14.526], [6.874, 1.704, 15.4], [1.938, 2.226, 15.834], [8.384, 5.573, 14.746], [10.592, 6.522, 15.18], [4.221, 6.051, 17.343], [7.128, 10.958, 17.438], [1.531, 2.782, 18.743], [8.153, 3.006, 13.994], [5.01, 9.842, 13.704], [2.162, 10.035, 16.588], [0.804, 9.89, 13.317], [5.534, 3.911, 15.653], [6.746, 9.641, 15.052]]}, "notes_on_the_results": {"known_limit": "Where our DFT code holds a lanthanide's 4f shell in the core, it uses pslibrary's PAW files with an added f projector. That projector was set by agreement with VASP, so a repeat in VASP isn't wholly independent. "}, "run_times": ["melt and quench of 2 cells with the learned potential PET-MAD, 64 runs (163 atoms): 2,333 to 4,987 s each on 4 vCPUs (AMD EPYC, Intel Xeon).", "r²SCAN relaxation in our DFT code, 128 runs (163 atoms): 156 to 1,598 s each on 16 vCPUs (AMD EPYC, Intel Xeon).", "HSE06 single point in our DFT code, 4 runs (163 atoms): 1,265 to 1,348 s each on 16 vCPUs (AMD EPYC, Intel Xeon)."]}